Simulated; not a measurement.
{"formula": "SrAgF4", "space_group": "C2/m", "property": "relaxed structure and formation energy", "method": {"name": "r²SCAN", "program": "dft", "known_error": "On oxides and halides in our tests, it missed measured formation enthalpies by 0.07 eV per atom and volumes by 1% on average. Its competing phases and elements may have used any of our builds. Put on one zero, their energies agreed within 0.13 meV per atom in nine of ten, but about one magnetic run in fifty ended in another state."}, "notes": ["A learned potential took the relaxation's first steps, and DFT finished it. No distortion of lower symmetry was looked for, except any that an order of spins or orbitals brings, so the crystal may be unstable against one.", "The hull is built from a list of measured and predicted phases of these elements, in the same method. Most of those were relaxed by a learned potential and then loosely by DFT, which in a few left the potential's cell as it was.", "In our tests the cohesive energies of 22 transition metals missed by 0.4 eV per atom on average, and a compound carries its elements' errors in proportion.", "The formation energy is relative to fcc Ag, fcc Sr (ferromagnetic in r²SCAN, unlike the real metal; the moments lower that metal by about 8 meV per Sr atom) and F₂ molecules.", "Its gap is called direct or indirect in the zone of the magnetic cell, which is twice as large as the crystal's primitive cell and folds its bands.", "r²SCAN can choose the wrong magnetic order, or give one to a crystal that really has none."], "caution": "Some of these results are doubtful; see the notes after them.", "structure": {"cell": {"a": 5.868, "b": 5.796, "c": 5.549, "beta": 99.98}, "sites": [["Ag", "2a", 0, 0, 0], ["Sr", "2d", 0, 0.5, 0.5], ["F", "8j", 0.1891, 0.2379, 0.2428]], "relaxed_in": "r²SCAN", "before_relaxation": {"source": "a calculated one from the Alexandria database", "space_group": "C2/m", "cell": {"a": 6.021, "b": 5.902, "c": 5.67, "beta": 100.86}, "sites": [["Ag", "2a", 0, 0, 0], ["Sr", "2d", 0, 0.5, 0.5], ["F", "8j", 0.184, 0.2361, 0.2479]]}}, "values": {"formation_energy_eV_per_atom": -2.773, "energy_above_hull_meV_per_atom": 26, "cohesive_energy_eV_per_atom": 4.14, "band_gap_eV": 1.31, "gap_is_direct": false, "least_direct_gap_eV": 1.42, "density_g_per_cm3": 4.85, "volume_Å3_per_atom": 15.49, "magnetic_order": "antiferromagnetic", "kind_of_order_is_decided_in_this_method": true, "net_moment_μB_per_formula_unit": 0.0, "dimensions_of_bonding": 3, "is_polar": false, "nearest_neighbours_Å": {"Ag–F": 2.1, "Sr–F": 2.48}, "neighbours": {"Ag": "8 F (4 at 2.10 and 4 at 2.88 Å) [AgF₄ square, angles 82 to 98°]", "Sr": "8 F (4 at 2.48 and 4 at 2.52 Å) [SrF₈ cube]", "F": "2 Ag at 2.10 and 2.88 Å and 2 Sr at 2.48 and 2.52 Å"}, "shortest_distances_of_other_pairs_Å": {"Ag–Sr": 3.67}, "lowest_mixture_of_other_formulas": [{"formula": "Sr2AgF6", "space_group": "Cmce", "share_of_atoms": 0.75, "formation_energy_eV_per_atom": -3.277, "structure_is_by_analogy": true}, {"formula": "AgF2", "space_group": "Pbca", "share_of_atoms": 0.25, "formation_energy_eV_per_atom": -1.328, "structure_is_from": "the Materials Project"}], "energy_above_that_mixture_meV_per_atom": 17}, "notes_on_the_results": {"notes": ["Through its 8 F, Ag shares edges with 4 Ag and 8 Sr. Through its 8 F, Sr shares edges with 8 Ag and 4 Sr.", "The crystal lies 26 meV per atom above another structure of this formula, one built by analogy with a form of SrCuF₄, in space group I4/mcm. That structure has a formation energy of −2.799 eV per atom and 15.4 Å³ per atom, and is listed with 12 atoms in its primitive cell. On its own mesh of k-points, that structure's gap is 1.1 eV in r²SCAN (a full calculation may find another magnetic order, and a gap that differs by about 1 eV).", "Without a U, the gap in r²SCAN of a compound with moments on an open d shell can be several times too narrow."]}, "run_times": {"relaxation_and_ground_state": ["The learned potential PET-MAD, first guess at the structure, which DFT may not use (6 atoms): 13 s on 4 vCPUs (AMD EPYC).", "r²SCAN single point, 15 runs: from 4 s (6 atoms, 100 k-points, light settings) to 21 s (6 atoms, 480 k-points, spin-polarised) on 4 vCPUs (AMD EPYC), summing to 2.2 min.", "r²SCAN single point, 2 runs (spin-polarised): 8 s (24 atoms, 32 k-points, light settings) and 12 s (12 atoms, 240 k-points) on 16 vCPUs (AMD EPYC).", "r²SCAN relaxation (6 atoms, 100 k-points, spin-polarised, 6 steps): 15 s on 4 vCPUs (AMD EPYC).", "r²SCAN single point with band energies, 2 runs (12 atoms, 240 k-points, spin-polarised): 16 s (bands at 83 k-points) and 29 s (bands at 193 k-points) on 16 vCPUs (AMD EPYC).", "Together these used 28 vCPU-minutes."]}}